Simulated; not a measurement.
{"what": "The passage of one Ar atom from the gas through monolayer 1H-MoS₂ with no defect.", "series": ["Gases through monolayer 1H-MoS₂ with no defect (the gas changes)", "Ar through openings in monolayer 1H-MoS₂ (the opening changes)", "Ar through sheets with no defect (the sheet changes)"], "method": "Plane-wave PAW DFT in VASP 6.6.1, with Gaussian smearing of 0.01 eV, and a correction of the energy for the cell's dipole. Structures, and every value that names no other method, are from r²SCAN+rVV10 on Γ alone, at its own lattice constant. Structures, paths and vibrations are on quicker settings (450 eV, coarser grids and softer datasets), and the values under energies are single points at 500 eV. At each minimum and top the next lower total moment was tried too. So was the next higher, if the free guest and the empty sheet have that much, if moments were opposed, or if the gap for turning a spin was under 1.2 eV. Where a low-lying state had two or more unpaired electrons on separate atoms, one start with those opposed was tried as well. The values of HSE06+D3(BJ), rev-vdW-DF2, RPBE+D3(0) are single points at those structures, from r²SCAN+rVV10's lowest spin state and any of another total within 0.4 eV, and not their own minima or saddles. D3 is added by the library dftd3, with no three-body term. Each value under energies includes the change that r²SCAN+rVV10 gave on a shifted 2×2 k-mesh. The periodic cell is neutral, with one guest, and the sheet free-standing, with no substrate or field. Spin is collinear, with no spin–orbit coupling. Energies are static, with no zero-point or thermal terms, except where they say so.", "search": "The learned potential PET-MAD-S 1.6 proposed the structures. It relaxed the gas from 36 random places and turns within the sheet, each at a fixed height and within 2.0 Å of the cell's middle, and from ten above it. From 5 of the lowest of those in which the gas and the sheet stayed whole, it pulled the gas out to both sides, which gave 5 whole ways through. r²SCAN+rVV10 followed the lowest from end to end, by our own optimiser: each image was relaxed across the path, with a spring to its proposed place, and the saddles of any highest humps were then converged with no spring. A saddle's order was tested only in the gas's own vibrations. Minima were relaxed in r²SCAN+rVV10 with every atom free and the cell fixed. No way was tried on which the gas comes out in pieces or changes atoms with the sheet, and reactions weren't searched for, so a lower route or minimum may exist.", "lab_check": "This kind missed four of its five marks against measurements, in r²SCAN+rVV10, one of them only for want of two rates. The barriers out of bilayer silica's cage for Ar, Kr and Xe are 1% under, 11% over and 22% over those that we infer from release temperatures on Ru (Zhong et al., Adv. Funct. Mater. 29, 1806583), so their rise from Ar to Xe is 57% too steep. Ten wells on graphene are 19% deeper in all than values scaled from graphite's, and neon's twice as deep. Three wells' heights are within 4%. Of twelve measured limits on rates through perfect sheets, ten are met, and for two we have no rate. We found no measured barrier for a known vacancy, boundary or hole, so those are unchecked.", "known_errors": "The search can miss a lower path or minimum. Eight random cases were searched again, harder and from another seed: seven gave the same within 2 meV, and one a top 16% higher. In cells 1.8 times as large, three cases on graphene and h-BN had tops and wells within 7%. The other functionals are at the main one's lattice constant, so part of their spread is strain. In graphene and h-BN, RPBE gains about 0.8 eV for each Å by which the sheet's bonds lengthen in all, which can be most of a low barrier, and rev-vdW-DF2 a third of that. On the chalcogenides that turns the relaxations' noise into up to 0.01 eV, or all of helium's well. ", "definitions": "Energies count from the free, relaxed gas and the empty sheet, unless they say otherwise. The path runs from above the sheet to below it. A height is that of the gas's centre of mass over the sheet's middle plane, as that lies about the opening. A well is a minimum in which the gas is whole, and none of its atoms lies within 1.2 times their covalent radii's sum of one of the sheet's. A minimum that fails that test counts as bonded, but for a noble gas's. The energy that is simply called the well's is that of the lowest before the path's first hump, or where the faces are alike, of any deeper one after its last, whose mirror image would come first. One within the opening is any between the first and last humps, and can lie outside the sheet. The contacts are the shortest, and the tightest for the atoms' covalent radii, and needn't be whole shells. An element's widening is the mean move, away from the gas and within the sheet's plane, of its atom that is nearest to the gas and any up to 0.3 Å further.", "empty_sheet": {"cell": "Mo27S54", "lattice_constant_A": 3.176, "faces_are_alike": true, "widest_straight_channel_radius_to_the_nuclei_A": 1.83, "cell_moment_muB": 0, "gap_between_the_cells_levels_at_Γ_eV": {"r²SCAN+rVV10": 1.78, "HSE06+D3(BJ)": 2.17}}, "free_gas": {"moment_muB": 0}, "energies": {"top_over_the_free_gas_eV": {"r²SCAN+rVV10": 13.35, "HSE06+D3(BJ)": 13.4, "rev-vdW-DF2": 12.73, "RPBE+D3(0)": 13.47}, "well_over_the_free_gas_eV": {"r²SCAN+rVV10": -0.092, "HSE06+D3(BJ)": -0.131, "rev-vdW-DF2": -0.09, "RPBE+D3(0)": -0.093}, "top_over_the_well_eV": {"r²SCAN+rVV10": 13.44, "HSE06+D3(BJ)": 13.53, "rev-vdW-DF2": 12.82, "RPBE+D3(0)": 13.56}}, "agreement": {"top_over_the_free_gas": "The 4 functionals span 0.74 eV (6% of r²SCAN+rVV10's value), and agree on the sign.", "well_over_the_free_gas": "The 4 functionals span 0.041 eV (45% of r²SCAN+rVV10's value), and agree on the sign."}, "the_gas's_vibrations_per_cm": {"about": "Harmonic, with the sheet held still, and negative where imaginary. Those under about 100 are within the noise.", "at_the_top": [481, 484], "along_the_path": 221}, "what_zero_point_energy_would_add_to_the_top_eV": 0.06, "rates": {"about": "Passages a second through one opening, from the gas at 1 bar, by harmonic transition-state theory with no tunnelling: the prefactor times exp(−top/kT). The prefactor has the ideal gas's free energy, and its vibrations and zero-point energy, free and at the top, with the sheet held still and soft or imaginary modes taken as at least 50 cm⁻¹. It counts one saddle, however many alike there are, and assumes that the opening is empty, so it's rough, by a factor of ten or more. A method whose rate would exceed that at which the gas arrives at the channel is left out.", "at_25_C": {"the_gas's_entropy_J_per_mol_K": 155, "log10_of_arrivals_per_s": 8.4, "log10_of_the_prefactor_per_s": 4.9, "log10_of_the_rate_per_s": {"r²SCAN+rVV10": -220.8, "HSE06+D3(BJ)": -221.6, "rev-vdW-DF2": -210.3, "RPBE+D3(0)": -222.8}, "spread_in_decades": 12.5}, "at_400_C": {"the_gas's_entropy_J_per_mol_K": 172, "log10_of_arrivals_per_s": 8.2, "log10_of_the_prefactor_per_s": 5.2, "log10_of_the_rate_per_s": {"r²SCAN+rVV10": -94.8, "HSE06+D3(BJ)": -95.1, "rev-vdW-DF2": -90.1, "RPBE+D3(0)": -95.7}, "spread_in_decades": 5.5}}, "well_before_the_top": {"height_A": 4.85, "closest_contacts_A": ["Ar to S 3.74", "Ar to S 3.77", "Ar to S 3.78"], "bader_charge_e": -0.01, "largest_move_of_a_sheet_atom_A": 0.0, "cell_moment_muB": 0, "gap_between_the_cells_levels_at_Γ_eV": {"r²SCAN+rVV10": 1.78, "HSE06+D3(BJ)": 2.17}}, "top_of_the_path": {"height_A": 0.01, "closest_contacts_A": ["Ar to Mo 2.24", "Ar to Mo 2.24", "Ar to Mo 2.24"], "bader_charge_e": -0.13, "widening_A": {"Mo": 0.4}, "largest_move_of_a_sheet_atom_A": 0.4, "cell_moment_muB": 0, "gap_between_the_cells_levels_at_Γ_eV": {"r²SCAN+rVV10": 0.72, "HSE06+D3(BJ)": 1.04}, "energy_of_deforming_the_sheet_alone_eV": 5.33}, "path": {"about": "In r²SCAN+rVV10 on the quicker settings and the coarser mesh, with the smearing's entropy. Here energies count from the first image, in which the gas is already near the sheet, at about -0.07 eV from the free gas. The images include the saddles that were climbed. The others are only roughly relaxed, on springs, and can lie a few per cent over those. Of two humps that mirror each other only one was climbed. ", "images_height_A": [4.56, 4.04, 3.55, 3.1, 2.61, 2.1, 1.61, 1.13, 0.68, 0.01, -0.65, -1.11, -1.59, -2.08, -2.61, -3.09, -3.55, -4.04, -4.56], "images_eV": [0.0, 0.2, 0.95, 2.55, 5.17, 8.38, 11.16, 12.25, 13.01, 13.4, 13.03, 12.27, 11.23, 8.44, 5.19, 2.56, 0.94, 0.2, 0.0], "saddles": [{"height_A": 0.01, "eV": 13.4}]}, "structures": {"about": "Cartesian positions in Å, from r²SCAN+rVV10, of the guest and then of 24 of the sheet's atoms about its way.", "cell": [[14.29, 8.25, 0.0], [-14.29, 8.25, 0.0], [0.0, 0.0, 17.0]], "empty": ["Mo 3.17 1.83 0.00", "S -3.18 3.67 -1.56", "Mo 0.00 1.83 0.00", "S 1.59 0.92 1.56", "S 1.59 0.92 -1.56", "Mo -1.59 4.58 0.00", "S 0.00 3.67 1.56", "S 0.00 3.67 -1.56", "Mo -3.18 -3.67 0.00", "Mo 0.00 -3.67 0.00", "Mo -1.59 -0.92 0.00", "S 0.00 -1.83 1.56", "S 0.00 -1.83 -1.56", "Mo 1.59 -0.92 0.00", "S 3.18 -1.83 1.56", "S 3.18 -1.83 -1.56", "Mo -4.76 -0.92 0.00", "S -3.18 -1.83 1.56", "S -3.18 -1.83 -1.56", "S -4.76 0.92 1.56", "S -4.76 0.92 -1.56", "Mo -3.18 1.83 0.00", "S -1.59 0.92 1.56", "S -1.59 0.92 -1.56"], "well_before_the_top": ["Ar -0.01 -0.05 4.85", "Mo 3.18 1.83 0.00", "S -3.18 3.67 -1.56", "Mo 0.00 1.83 0.00", "S 1.59 0.92 1.56", "S 1.59 0.92 -1.56", "Mo -1.59 4.58 0.00", "S 0.00 3.67 1.56", "S 0.00 3.67 -1.56", "Mo -3.18 -3.67 0.00", "Mo 0.00 -3.67 0.00", "Mo -1.59 -0.92 0.00", "S 0.00 -1.83 1.56", "S 0.00 -1.83 -1.56", "Mo 1.59 -0.92 0.00", "S 3.17 -1.83 1.56", "S 3.18 -1.83 -1.56", "Mo -4.76 -0.92 0.00", "S -3.17 -1.83 1.56", "S -3.18 -1.83 -1.56", "S -4.76 0.92 1.56", "S -4.76 0.92 -1.56", "Mo -3.18 1.83 0.00", "S -1.59 0.92 1.56", "S -1.59 0.92 -1.56"], "top_of_the_path": ["Ar 0.00 0.00 0.02", "Mo 3.26 1.88 0.00", "S -3.18 3.72 -1.55", "Mo 0.00 2.24 0.00", "S 1.77 1.02 1.61", "S 1.77 1.02 -1.60", "Mo -1.58 4.69 0.00", "S 0.00 3.89 1.63", "S 0.00 3.88 -1.63", "Mo -3.27 -3.71 0.00", "Mo 0.00 -3.77 0.00", "Mo -1.94 -1.12 0.00", "S 0.00 -2.05 1.61", "S 0.00 -2.04 -1.60", "Mo 1.94 -1.12 0.00", "S 3.36 -1.94 1.63", "S 3.36 -1.94 -1.63", "Mo -4.85 -0.98 0.00", "S -3.36 -1.94 1.63", "S -3.36 -1.94 -1.63", "S -4.82 0.90 1.55", "S -4.81 0.90 -1.55", "Mo -3.26 1.88 0.00", "S -1.78 1.02 1.61", "S -1.77 1.02 -1.60"]}, "run_times": ["r²SCAN+rVV10 relaxations of the perfect sheet's unit in VASP, at eight lattice constants (3 atoms): 1,317 s on 8 vCPUs (AMD EPYC).", "r²SCAN+rVV10 relaxation in VASP, with any trials of other spin states, 4 runs (81 to 82 atoms): 344 to 782 s each on 32 vCPUs (AMD EPYC).", "a search for resting places and paths, by the learned potential PET-MAD-S 1.6 (82 atoms): 734 s on 8 vCPUs (AMD EPYC).", "r²SCAN+rVV10 relaxation of one image across its path, in VASP, 20 runs (82 atoms): 426 to 3,377 s each on 16 vCPUs (AMD EPYC, Intel Xeon).", "r²SCAN+rVV10 search for a saddle in VASP, with the guest's vibrations and any trials of other spin states there (82 atoms): 3,628 s on 32 vCPUs (AMD EPYC).", "single points in VASP, with any trials of other spin states, by r²SCAN+rVV10, rev-vdW-DF2, RPBE+D3(0), 3 runs (81 to 82 atoms): 3,382 to 12,435 s each on 16 vCPUs (AMD EPYC).", "single points in VASP, with any trials of other spin states, by r²SCAN+rVV10, HSE06+D3(BJ), 3 runs (81 to 82 atoms): 1,816 to 4,373 s each on 32 vCPUs (AMD EPYC, Intel Xeon).", "single points in VASP, with any trials of other spin states, by r²SCAN+rVV10 (81 atoms): 14,524 s on 16 vCPUs (AMD EPYC).", "single points in VASP, with any trials of other spin states, by r²SCAN+rVV10, rev-vdW-DF2, RPBE+D3(0) (1 atoms): 309 s on 8 vCPUs (AMD EPYC).", "single points in VASP, with any trials of other spin states, by r²SCAN+rVV10, HSE06+D3(BJ) (1 atoms): 159 s on 8 vCPUs (AMD EPYC).", "single points in VASP, with any trials of other spin states, by r²SCAN+rVV10 (1 atoms): 88 s on 8 vCPUs (AMD EPYC)."]}